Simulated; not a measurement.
{"formula": "Cs2Np2VSe6", "space_group": "C2/m", "property": "effective masses", "method": {"name": "r²SCAN+rVV10 without spin–orbit coupling or phonons, as the bare bands' conductivity masses, averaged over each edge's carriers at 300 K", "program": "The DFT code and BoltzTraP2 26.3.1"}, "notes": ["A carrier's mass is the harmonic mean over directions.", "The distance to the next band is the least at one k-point, among the states within 0.1 eV of the edge.", "A density-of-states mass is that of one band with both spins which would hold as many carriers.", "The moments are held in their order, which a real crystal may have lost at 300 K. Another order, even of nearly the same energy, can halve or double a heavy mass.", "Values are capped at 50 mₑ. A heavier mass is only rough, and the interpolation's noise can make it far too light.", "In reality an actinide's 5f bands are much changed by spin–orbit coupling and by correlation, which are left out, so the figures for any edge that is made of them are only a rough guide.", "Coordinates of k are in the reciprocal axes of the conventional cell.", "The remaining notes are on the crystal's structure and ground state.", "A partly filled 5f shell has several states in r²SCAN, and a calculation can end in one that is up to 0.1 eV per atom above the lowest, with another gap and another ranking of the magnetic orders.", "The ground state's moments on neptunium are the spins alone, without the orbital moments that spin–orbit coupling brings. The real moments on neptunium, and their order, may be quite different, or they may vanish.", "r²SCAN puts the filled 5f levels of neptunium too high and the empty ones too low, so the real gap may be much wider than r²SCAN's.", "r²SCAN+rVV10 can choose the wrong magnetic order, or give one to a crystal that really has none."], "caution": "Some of these results are doubtful; see the notes after them.", "values": {"electron_mass_mₑ": 9.9, "electron_masses_by_direction_mₑ": {"along b": 6.5, "along a": 7.0, "normal to the ab plane": "over 50"}, "electron_density_of_states_mass_mₑ": 8.2, "effective_density_of_conduction_states_at_300_K_per_cm3": 5.9e+20, "conduction_bottom_at": "zone-boundary point k = (0, 0, 0.5)", "distance_to_the_next_conduction_band_of_its_spin_eV": 0.0, "distance_to_the_conduction_bottom_of_the_other_spin_eV": 1.02, "hole_mass_mₑ": 15, "hole_masses_by_direction_mₑ": {"along b": 12, "at 8° from a": 15, "at 8° from the normal to the ab plane": 23}, "hole_density_of_states_mass_mₑ": 7.3, "effective_density_of_valence_states_at_300_K_per_cm3": 4.9e+20, "valence_top_at": "near k = (0.18, 0, 0.43)", "distance_to_the_next_valence_band_of_its_spin_eV": 0.04, "distance_to_the_valence_top_of_the_other_spin_eV": 1.1}, "structure": {"cell": {"a": 7.016, "b": 12.035, "c": 8.832, "beta": 105.71}, "sites": [["Cs", "4g", 0, 0.1693, 0], ["Np", "4h", 0, 0.3326, 0.5], ["V", "2c", 0, 0, 0.5], ["Se", "4i", 0.2558, 0, 0.3208], ["Se", "8j", 0.2221, 0.1577, 0.6812]], "relaxed_in": "r²SCAN+rVV10", "starting_structure": "a calculated one from the Alexandria database"}, "ground_state": {"method": "r²SCAN+rVV10", "program": "dft", "energy_above_hull_meV_per_atom": 39, "magnetic_order": "ferromagnetic", "kind_of_order_is_decided_in_this_method": false}, "notes_on_the_results": {"notes": ["Electrons, whose edge lies at the zone-boundary point k = (0, 0, 0.5): 6.45 mₑ along b, 7.01 along a and 180 normal to the ab plane, with a harmonic mean of 9.89. Their density-of-states mass, that of one band with both spins which would hold as many carriers as all their valleys do, is 8.18 mₑ. At the edge's own wavevector, the next band of its spin lies 0.02 eV higher. Among the states within 0.1 eV of the edge, that vertical distance falls to zero. The other spin's edge lies about 1.02 eV higher.", "The valence band comes within 0.02 eV of its top at the zone-boundary point k = (0, 0, 0.5) too.", "HSE06 puts the conduction bottom at Γ, so the electrons' masses may differ from these.", "HSE06 puts the valence top near k = (0.33, 0.33, 0.33), so the holes' masses may differ from these.", "The gap of these bands, 0.42 eV, is well under HSE06's, 1.41, so their edges may be other states than the real ones, or have other shapes.", "The real crystal may be a metal, without these band edges.", "The remaining notes are on the crystal's structure and ground state.", "The magnetic order is undecided, since the lowest states are too close to rank with confidence."], "on_the_method": {"known_error": "We have no test on magnets or on bands as narrow as its electrons' and holes', whose masses depend strongly on the functional, and whose real carriers often hop as small polarons."}}, "run_times": {"this_property": ["r²SCAN+rVV10 single point with band energies, 5 runs (11 atoms, 108 k-points, spin-polarised): from 2.0 min (bands at 1 k-point) to 4.3 min (bands at 320 k-points) on 16 vCPUs (Intel Xeon), summing to 14 min.", "BoltzTraP2, band interpolation and Boltzmann transport (11 atoms, 8 bands, 312 irreducible k-points): 4 s on 4 vCPUs (Intel Xeon).", "Together these used 3.6 vCPU-hours."]}}